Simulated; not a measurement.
{"formula": "Ag3SiF7", "space_group": "Cm", "property": "lattice thermal conductivity", "of": {"temperature_K": 300}, "method": {"name": "harmonic phonons by finite displacements in r²SCAN", "program": "Our DFT code for the forces and phonopy 4.13 for the interpolation, with our own scripts for the force constants and sums", "known_error": "In our tests of r²SCAN, 11 of 136 crystals with a measured structure had an imaginary mode, and in 7 crystals whose lowest mode was at 20i to 73i cm⁻¹, VASP's lay within 9 cm⁻¹ of it."}, "notes": ["Wavevectors q are in the reciprocal axes of the conventional cell.", "The remaining notes are on the crystal's structure and ground state.", "r²SCAN puts Cu's and Ag's filled d levels too high, so such a compound's gap is typically 1 to 2 eV too narrow, and can close."], "caution": "The crystal's structure or ground state is in some doubt; see the notes after the results.", "values": {"conductivity_W_per_m_K": null}, "structure": {"cell": {"a": 7.152, "b": 7.198, "c": 5.945, "beta": 111.52}, "sites": [["Ag", "2a", 0, 0, 0], ["Ag", "4b", 0.0599, 0.2254, 0.4437], ["Si", "2a", 0.5027, 0, 0.9668], ["F", "2a", -0.0767, 0, 0.5881], ["F", "2a", 0.3993, 0, 0.1877], ["F", "2a", 0.6093, 0, 0.7573], ["F", "4b", 0.168, 0.3337, 0.1284], ["F", "4b", 0.3427, 0.1677, 0.8193]], "relaxed_in": "r²SCAN", "starting_structure": "a calculated one from the Alexandria database"}, "ground_state": {"method": "r²SCAN", "program": "our DFT code", "energy_above_hull_meV_per_atom": 26, "magnetic_order": "none"}, "notes_on_the_results": {"notes": ["No conductivity was calculated, since the Boltzmann equation needs every phonon to be real.", "There are imaginary modes at 2 of the 6 wavevectors that were calculated. The lowest calculated mode is 17i cm⁻¹ at q = (1/2, 1/2, 1/2). It has 73% of its kinetic energy on Ag and 24% on F. So the crystal would probably distort at 0 K, unless zero-point motion prevents it. Heat can make such a structure stable, which harmonic phonons can't show.", "The remaining notes are on the crystal's structure and ground state.", "The crystal's relaxation moved far from the starting structure."]}, "run_times": {"this_property": ["Our DFT code, r²SCAN single point (11 atoms, 6×6×6 k-mesh): 22 s on 4 vCPUs (AMD EPYC).", "Our DFT code, r²SCAN single point, 161 runs: from 6 s (11 atoms, 6×6×6 k-mesh) to 24 s (22 atoms, 108 k-points) on 16 vCPUs, summing to 42 min.", "Our DFT code, r²SCAN DFPT permittivity and Born charges with their ground state (11 atoms, 96 k-points, further k-points of its own for the field's response): 25 s on 16 vCPUs (AMD EPYC).", "phonopy, phonon spectrum and thermal properties from given force constants (11 atoms): 3 s on 4 vCPUs (AMD EPYC).", "phonopy, phonon density of states from given force constants (11 atoms): 2 s on 4 vCPUs (AMD EPYC).", "Together these used 11 vCPU-hours."]}}